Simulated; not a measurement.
{"formula": "CoNb3S6", "space_group": "P6_322", "property": "thermal expansion", "method": {"name": "the quasi-harmonic approximation to first order (Grüneisen's relation), by finite displacements in r²SCAN", "program": "The DFT code for the forces and stresses, with our own scripts for the phonons and their sums", "known_error": "In our test of r²SCAN on 24 metals, mostly elements, the mean coefficient near 300 K was typically 10% from the measured one, and nine in ten were within 27%, while along an axis r²SCAN and PBEsol differed by up to 7 × 10⁻⁶/K in seven metals, and by 17 in a layered one."}, "notes": ["The phonons are frozen waves at 2 special wavevectors, in supercells of up to 80 atoms, with the crystal pulled and pushed by up to 0.8%.", "The modes and the stiffness are kept as at 0 K, so above 300 K a real crystal's coefficient usually rises further than these do.", "The full quasi-harmonic approximation, which lets the crystal soften as it swells and here, as a simplification, takes each frequency as a straight line in the strain, is no surer than the first order.", "The listed modes are at the volume of 0 K, and their Grüneisen parameters are for pressure from all sides. A single mode's is less sure than a group's, above all at a low frequency.", "In a metal the axes are much less sure than their mean.", "Left out are defects, melting and other changes of phase, and any anharmonicity beyond the modes' shift with strain.", "The spins are held in their order of 0 K at every temperature, so the change of volume as that order is lost, as in Invar, is left out too, as is their heat capacity.", "Heat's excitation of an ion's low-lying d or f levels isn't calculated, so where such levels are unequally filled the axes can be far off.", "In our test of r²SCAN on magnetic metals, the mean coefficient was 1% too high for Fe, 18% too high for Co, 19% too low for Ni (against values from memory), and 2.4 times the measured one for Cr, which is near its Néel point.", "A mean coefficient is over the directions, and at one temperature unless a range is named. The bulk moduli are Reuss's bound. Those at 0 and 300 K are the static lattice's at those temperatures' volumes, so they have only the softening that comes from swelling. The modes are grouped by frequency, and their Grüneisen parameters are weighted by heat capacity. Those, the thermal pressures and any compliances are at the volume of 0 K with zero-point motion, and the mean coefficient is the thermal pressure over three times the modulus there.", "Wavevectors q are in the reciprocal axes of the conventional cell.", "The remaining notes are on the crystal's structure and ground state.", "Without a U, r²SCAN can turn an insulating sulfide or selenide with moments into a metal, as r²SCAN did GaV₄S₈ in our tests, though most such metals had no gap in HSE06 either.", "r²SCAN can give a metal moments that are too large, or that the real one lacks, and can choose the wrong order."], "caution": "Some of these results are doubtful; see the notes after them.", "structure": {"cell": {"a": 5.802, "c": 11.982}, "sites": [["Co", "2c", "1/3", "2/3", 0.25], ["Nb", "2a", 0, 0, 0], ["Nb", "4f", "1/3", "2/3", 0.5019], ["S", "12i", 0.0015, 0.3336, 0.3701]], "relaxed_in": "r²SCAN", "starting_structure": "a calculated one from the Materials Project"}, "values": {"mean_linear_expansion_at_300_K_1e-6_per_K": 9.3, "expansion_by_axis_at_300_K_1e-6_per_K": {"a": 7.1, "b": 7.1, "c": 13.7}, "thermal_pressure_by_axis_at_300_K_MPa_per_K": {"a": 2.3, "b": 2.3, "c": 2.2}, "compliances_at_0_K_per_TPa": {"S11 + S12": 3.99, "S13": -1.03, "S33": 8.57}, "mean_linear_expansion_by_temperature_1e-6_per_K": {"100 K": 4.8, "200 K": 8.1, "300 K": 9.3, "400 K": 9.8, "500 K": 10.0, "700 K": 10.2, "1000 K": 10.3, "1300 K": null}, "mean_linear_expansion_from_300_to_1000_K_1e-6_per_K": 10.1, "fully_quasi_harmonic_expansion_at_300_K_1e-6_per_K": 9.6, "mean_gruneisen_parameter_at_300_K": 1.08, "mean_frequency_by_third_of_the_modes_cm-1": {"lowest": 139, "middle": 277, "highest": 356}, "gruneisen_parameter_by_third_of_the_modes": {"lowest": 1.4, "middle": 0.9, "highest": 0.9}, "part_of_mean_expansion_by_third_of_the_modes_1e-6_per_K": {"lowest": 4.5, "middle": 2.5, "highest": 2.3}, "thermal_pressure_at_300_K_MPa_per_K": 2.2, "zero_point_swelling_percent_of_volume": 0.53, "volume_at_300_K_Å3_per_atom": 17.65, "density_at_300_K_g_per_cm3": 4.99, "static_bulk_modulus_GPa": 82, "bulk_modulus_at_0_K_GPa": 80, "bulk_modulus_at_300_K_GPa": 79, "heat_capacity_at_constant_pressure_at_300_K_J_per_K_mol_atoms": 22.2, "specific_heat_at_300_K_J_per_g_K": 0.418, "electrons_part_of_heat_capacity_J_per_K_mol_atoms": 0.2, "calculated_wavevectors": [{"at": "q = (1/4, 1/4, 0)", "percent_of_zone": 50.0, "modes_as_cm-1_and_gruneisen_parameter": [[92, 1.3], [99, 0.9], [104, 1.5], [120, 1.1], [124, 1.4], [132, 1.3], [136, 1.9], [141, 1.0], [141, 1.4], [146, 1.1], [147, 0.9], [149, 1.2], [152, 1.7], [156, 1.1], [158, 1.2], [162, 1.0], [163, 1.8], [164, 1.1], [168, 1.9], [172, 1.43], [173, 1.15], [177, 2.04], [179, 1.93], [181, 1.68], [277, 0.66], [282, 0.8], [287, 0.72], [289, 0.57], [293, 0.66], [293, 0.49], [296, 0.77], [304, 0.76], [304, 0.74], [305, 0.71], [314, 0.93], [316, 0.8], [318, 0.91], [320, 0.92], [321, 0.55], [325, 0.97], [327, 0.84], [330, 0.7], [331, 0.92], [332, 0.75], [334, 0.98], [336, 0.87], [339, 0.89], [339, 0.9], [343, 0.91], [345, 0.79], [353, 1.02], [353, 1.09], [360, 0.94], [369, 0.78], [372, 0.9], [374, 0.91], [376, 1.01], [385, 0.91], [388, 0.98], [392, 0.93]]}, {"at": "q = (1/4, 0, 0)", "percent_of_zone": 50.0, "modes_as_cm-1_and_gruneisen_parameter": [[55, 2.1], [63, 0.8], [81, 1.9], [90, 1.7], [99, 1.2], [113, 1.1], [133, 2.2], [140, 1.9], [147, 2.0], [148, 1.8], [157, 1.0], [160, 0.9], [163, 2.5], [163, 1.2], [163, 1.8], [167, 1.6], [171, 1.82], [171, 0.96], [173, 1.24], [174, 1.2], [179, 1.15], [180, 0.99], [184, 1.19], [185, 0.92], [269, 0.73], [269, 0.72], [278, 0.68], [284, 0.77], [292, 0.71], [293, 0.86], [297, 0.74], [301, 0.9], [303, 0.89], [307, 0.79], [311, 0.78], [315, 0.84], [320, 0.91], [323, 0.76], [324, 0.85], [328, 0.97], [332, 0.59], [333, 0.83], [335, 0.82], [336, 0.9], [337, 0.89], [341, 1.02], [342, 0.76], [343, 0.91], [346, 0.75], [348, 0.82], [350, 0.9], [351, 0.93], [370, 0.89], [371, 0.9], [373, 0.88], [379, 0.9], [382, 0.96], [384, 0.84], [392, 0.9], [400, 0.89]]}]}, "measured": ["Measured: density 5.14 g/cm³ (X-ray)."], "ground_state": {"method": "r²SCAN", "program": "dft", "energy_above_hull_meV_per_atom": 0, "magnetic_order": "antiferromagnetic"}, "notes_on_the_results": {"notes": ["As a check, a set that samples the zone more coarsely (one special wavevector, in a supercell of 40 atoms) gives a mean coefficient of 9.2 × 10⁻⁶/K and a mean Grüneisen parameter of 1.06, both at 300 K. Along an axis the two sets' coefficients differ by up to 0.2 × 10⁻⁶/K. Both sets were chosen by the learned potential PET-OMat, which gives 12.0 × 10⁻⁶/K for the mean coefficient at 300 K, on a structure that the potential relaxed and DFT didn't.", "By 1300 K its length along an axis has changed by over 1.7%, beyond which this first-order theory isn't trusted. At face value, and if the crystal stays solid, its mean coefficient is 10.4 × 10⁻⁶/K at 1300 K, which isn't counted as a result.", "In the coarser set of wavevectors, the Grüneisen parameters of the groups of modes differ by up to 0.11, and their mean frequencies by up to 2%.", "No mode at these wavevectors has a negative Grüneisen parameter.", "In DFT the crystal has no imaginary mode at the wavevectors that were calculated for these numbers, near the volume that zero-point motion gives it. The electrons are smeared by 0.25 eV, which can hide an instability that comes from states near the Fermi level. The crystal is stable throughout the zone in the learned potential PET-OMat, on a structure that the potential relaxed and DFT didn't.", "A separate calculation of its harmonic spectrum, by frozen waves, found no imaginary mode at its own wavevectors.", "The remaining notes are on the crystal's structure and ground state.", "In its magnetic order, a distortion shifts atoms by up to 0.01 Å, which is averaged out in the structure that is given."]}, "run_times": {"this_property": ["The learned potential PET-OMat, relaxation, and quasi-harmonic phonons in supercells (20-atom unit cell): 2.8 min on 4 vCPUs (AMD EPYC).", "r²SCAN single point, 232 runs (spin-polarised): from 45 s (40 atoms, 60 k-points) to 9.3 min (80 atoms, 24 k-points) on 16 vCPUs, summing to 10 h.", "Together these used 166 vCPU-hours."]}}